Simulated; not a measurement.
{"formula": "PaCr2B6", "space_group": "Immm", "property": "relaxed structure and formation energy", "method": {"name": "r²SCAN", "program": "dft", "known_error": "On compounds of Pa to Cm in our tests, with or without rVV10, it missed over 50 measured formation enthalpies by 0.07 to 0.08 eV per atom and 147 volumes by 2.2% on average. Its competing phases and elements may have used any of our builds. Put on one zero, their energies agreed within 0.13 meV per atom in nine of ten, but about one magnetic run in fifty ended in another state."}, "notes": ["A learned potential took the relaxation's first steps, and DFT finished it. No distortion of lower symmetry was looked for, except any that an order of spins or orbitals brings, so the crystal may be unstable against one.", "The values with spin–orbit coupling rest on a further run, with no atom moved. All the others leave it out. With Pa to Cm we haven't tested the coupling's effect on the formation energy against measurement, and it can differ much between functionals and between programs.", "The hull is built from a list of measured and predicted phases of these elements, in the same method. Most of those were relaxed by a learned potential and then loosely by DFT, which in a few left the potential's cell as it was.", "In our tests the cohesive energies of 22 transition metals missed by 0.4 eV per atom on average, and a compound carries its elements' errors in proportion.", "In our tests the cohesive energies of Th to Cm missed by up to 1 eV per atom.", "The states at the Fermi level are averaged over about 0.1 eV.", "A label such as B1 counts that element's sites, in the structure's order.", "Our list of phases has no other structure of this formula, so none was compared.", "Few compounds of Pa have been made, so a missing competing phase is likelier than usual.", "r²SCAN puts the magnetic metals Cr, Fe and Co too low in energy beside many of their compounds, so one that has been made can seem unstable, most of all where that element is among its competing phases. In our tests, the formation energies of CoSb, Co₂P, Zr₂Co, HfCo₂, FeGe, FeSi and Cr₃Si lay about 0.1 to 0.2 eV per atom above measured ones, but those of Pt's alloys with Cr or Fe (CrPt₃, FePt, FePt₃ and Fe₃Pt) lay about as far below.", "Protactinium has no stable isotope, so this crystal is radioactive.", "DFT can miss strong correlation in the 5f bands of protactinium, so the real states at the Fermi level may be quite different."], "values": {"formation_energy_eV_per_atom": -0.607, "energy_above_hull_meV_per_atom": 0, "cohesive_energy_eV_per_atom": 6.22, "band_gap_eV": 0.0, "states_at_fermi_level_per_eV_per_atom": 0.44, "unenhanced_sommerfeld_coefficient_mJ_per_K2_per_mol_of_atoms": 1.03, "density_g_per_cm3": 8.15, "volume_Å3_per_atom": 9.05, "magnetic_order": "none", "list_of_orders": [{"order": "parallel spins (0.1 μB on Cr)", "energy_meV_per_magnetic_atom": 0}, {"order": "spins opposed in all of the Cr–Cr pairs at 3.89 Å (0.2 μB on Cr)", "energy_meV_per_magnetic_atom": 0.6}, {"order": "no moments", "energy_meV_per_magnetic_atom": 1.4}], "formation_energy_with_spin_orbit_eV_per_atom": -0.608, "band_gap_with_spin_orbit_eV": 0.0, "states_at_fermi_level_with_spin_orbit_per_eV_per_atom": 0.43, "dimensions_of_bonding": 3, "is_polar": false, "nearest_neighbours_Å": {"B–B": 1.73, "Cr–B": 2.09, "Pa–B": 2.76}, "neighbours": {"Pa": "16 B (4 at 2.76, 8 at 2.79 and 4 at 2.96 Å), 2 Pa at 3.05 Å and 8 Cr (4 at 3.24 and 4 at 3.47 Å)", "Cr": "10 B (2 at 2.09, 4 at 2.19 and 4 at 2.20 Å), 3 Cr (1 at 2.58 and 2 at 3.05 Å) and 4 Pa (2 at 3.24 and 2 at 3.47 Å)", "B1": "3 B (2 at 1.73 and 1 at 1.85 Å), 4 Cr at 2.20 Å and 2 Pa at 2.76 Å", "B2": "3 B (1 at 1.73 and 2 at 1.78 Å), 3 Cr (1 at 2.09 and 2 at 2.19 Å) and 3 Pa (2 at 2.79 and 1 at 2.96 Å)"}, "lowest_mixture_of_other_formulas": [{"formula": "PaCrB4", "space_group": "Pbam", "share_of_atoms": 0.667, "formation_energy_eV_per_atom": -0.646, "structure_is_by_analogy": true}, {"formula": "CrB2", "space_group": "P6/mmm", "share_of_atoms": 0.333, "formation_energy_eV_per_atom": -0.351, "structure_is_from": "the Materials Project"}], "energy_above_that_mixture_meV_per_atom": -60}, "structure": {"cell": {"a": 3.053, "b": 6.44, "c": 8.287}, "sites": [["Pa", "2a", 0, 0, 0], ["Cr", "4j", 0.5, 0, 0.3444], ["B", "4h", 0, 0.1437, 0.5], ["B", "8l", 0, 0.239, 0.3046]], "relaxed_in": "r²SCAN", "before_relaxation": {"source": "a calculated one, made by putting other elements into a structure from the Materials Project or the Crystallography Open Database and relaxing it with the learned potential PET-OMat", "space_group": "Immm", "cell": {"a": 3.065, "b": 6.449, "c": 8.319}, "sites": [["Pa", "2a", 0, 0, 0], ["Cr", "4j", 0.5, 0, 0.3454], ["B", "4h", 0, 0.1449, 0.5], ["B", "8l", 0, 0.2402, 0.305]]}}, "notes_on_the_results": {"notes": ["The formation energy is relative to tetragonal Pa, antiferromagnetic bcc Cr and α-rhombohedral B.", "The relaxed crystal is itself among the listed phases, one built by analogy with a form of ThCr₂B₆.", "This is the lowest state found from 16 collinear starts. The list's distances and energies, per Cr, are from rougher runs with fewer k-points, on the structure relaxed from parallel spins. With the two compared states relaxed and with the full k-points, this state lies 0.4 meV per Cr below the state without moments."]}, "run_times": {"relaxation_and_ground_state": ["r²SCAN single point, 30 runs: from 6 s (9 atoms, 135 k-points, spin-polarised) to 1.8 min (18 atoms, 540 k-points, spin-polarised) on 4 vCPUs, summing to 19 min.", "r²SCAN single point, 3 runs (spin-polarised): from 7 s (9 atoms, 1,152 k-points) to 21 s (18 atoms, 288 k-points, light settings) on 16 vCPUs, summing to 41 s.", "r²SCAN relaxation, 3 runs (spin-polarised): from 26 s (9 atoms, 540 k-points, 6 steps) to 2.4 min (18 atoms, 192 k-points, 8 steps) on 4 vCPUs (Intel Xeon), summing to 3.7 min.", "r²SCAN relaxation, 4 runs (spin-polarised): from 10 s (9 atoms, 432 k-points, 9 steps) to 45 s (18 atoms, 245 k-points, 10 steps) on 16 vCPUs, summing to 2.1 min.", "r²SCAN single point with band energies (9 atoms, 640 k-points, bands at 481 k-points): 39 s on 4 vCPUs (Intel Xeon Platinum 8124M).", "r²SCAN single point with density of states (9 atoms, 375 k-points, 3,000-point k-mesh for the density of states): 22 s on 4 vCPUs (Intel Xeon 6975P-C).", "r²SCAN+SOC single point with density of states (9 atoms, 375 k-points, 3,000-point k-mesh for the density of states): 13 s on 16 vCPUs (AMD EPYC).", "Together these used 2.4 vCPU-hours."]}}